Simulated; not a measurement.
{"formula": "Sr3Zn7Al2", "space_group": "R-3m", "property": "plasma frequency and Fermi velocity", "method": {"name": "r²SCAN", "program": "The DFT code and BoltzTraP2 26.3.1", "known_error": "In our tests on 28 metals, its plasma frequencies missed the measured ones by 13% in the median and were mostly too high, most of all in the magnets Fe and FeSn, at 1.7 and 2.6 times the measured."}, "notes": ["BoltzTraP2 interpolated the bands from 1794 irreducible k-points. The sums over the Fermi surface are at 300 K, without spin–orbit coupling. The plasma frequency is Drude's, unscreened. All electrons are taken to have one mean free path λ, which isn't calculated. Correlations that make electrons heavier are left out."], "values": {"plasma_frequency_eV": 4.43, "rms_fermi_velocity_1e5_m_per_s": 6.12, "resistivity_times_mean_free_path_1e-16_ohm_m2": 16.5, "lowest_plasma_frequency_eV": 4.02, "highest_plasma_frequency_eV": 4.62, "resistivity_times_mean_free_path_along_best_axis_1e-16_ohm_m2": 15.6, "resistivity_times_mean_free_path_along_worst_axis_1e-16_ohm_m2": 18.5}, "structure": {"cell": {"a": 5.694, "c": 26.295}, "sites": [["Sr", "3a", 0, 0, 0], ["Sr", "6c", 0, 0, 0.1433], ["Zn", "3b", 0, 0, 0.5], ["Zn", "18h", 0.166, 0.834, 0.253], ["Al", "6c", 0, 0, 0.3341]], "relaxed_in": "r²SCAN", "starting_structure": "a calculated one from the Alexandria database"}, "ground_state": {"method": "r²SCAN", "program": "dft", "energy_above_hull_meV_per_atom": 83, "magnetic_order": "none"}, "notes_on_the_results": {"notes": ["The plasma frequency is 4.62 eV in the ab plane and 4.02 along c, with a root mean square of 4.43. On their own k-mesh, these sums have 0.41 states per eV and atom at the Fermi level.", "The resistivity times λ is 15.6 × 10⁻¹⁶ Ω m² in the ab plane and 18.5 along c, with a harmonic mean of 16.5."]}, "run_times": {"this_property": ["r²SCAN single point with band energies (12 atoms, 196 k-points, bands at 40 k-points): 24 s on 4 vCPUs (AMD EPYC).", "r²SCAN single point with band energies, 8 runs (12 atoms, 196 k-points): from 6 s (bands at 98 k-points) to 50 s (bands at 1,794 k-points) on 16 vCPUs (AMD EPYC), summing to 3.2 min.", "BoltzTraP2, band interpolation and Boltzmann transport, 5 runs (12 atoms): from 9 s (6 bands, 40 irreducible k-points) to 32 s (7 bands, 1,794 irreducible k-points) on 4 vCPUs (AMD EPYC), summing to 73 s.", "Together these used 58 vCPU-minutes."]}}